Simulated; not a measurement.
{"series": "Ions by the loss of F from ZrF₃₋ₙ(OH)ₙ, in the gas", "what_changes": "the number of F ligands that OH replaces, n", "about": "These values are gathered from the members' own records, and the series may have further members that aren't given here. A pair of members is compared in the methods that have both. The methods disagree on it if two put it in opposite orders, each by more than any stated margin, and it's otherwise too close to tell if one is within that margin. Signs are counted likewise. A percentage is null where the mean size is within the margin. Agreement between methods doesn't show that they're right.", "quantities": [{"quantity": "the threshold at 0 K of dissociative attachment, with the electron on what is lost, in eV", "methods_and_checks": ["A threshold is the least energy that an electron has to bring for the parts at rest, with no barrier or resonance calculated, and a negative one means that the step gives out energy. Single points in PySCF, in a triple-zeta basis with diffuse functions (quadruple zeta for CCSD(T)), on ωB97X-D3(BJ) structures, with a shared spin–orbit shift and, unless the value is vertical, zero-point energy. A member may never have been made. Each ion has the lowest form that any start reached. Other isomers weren't searched for, and may lie lower. Thresholds of attachment aren't checked against measurements."], "members": [{"member": "e⁻ + ZrF3 → ZrF2 + F⁻", "note": "The singlet of ZrF2 lies too close to its triplet to be sure of its spin.", "ωB97M-V": 3.6, "PBE0-D3(BJ)": 3.55, "r²SCAN-D4": 3.62, "B2GP-PLYP-D3(BJ)": 3.58, "CCSD(T)": 3.63}, {"member": "e⁻ + ZrF2(OH) → ZrF(OH) + F⁻", "note": "The singlet of ZrF(OH) lies too close to its triplet to be sure of its spin.", "ωB97M-V": 3.64, "PBE0-D3(BJ)": 3.57, "r²SCAN-D4": 3.64, "B2GP-PLYP-D3(BJ)": 3.6, "CCSD(T)": 3.65}, {"member": "e⁻ + ZrF(OH)2 → Zr(OH)2 + F⁻", "note": "The methods disagree on the spin of Zr(OH)2: the singlet is lower in ωB97M-V, by up to 0.05 eV. The relaxed Zr(OH)2 is taken as the triplet in every method.", "ωB97M-V": 3.67, "PBE0-D3(BJ)": 3.59, "r²SCAN-D4": 3.65, "B2GP-PLYP-D3(BJ)": 3.62, "CCSD(T)": 3.67}], "agreement": {"margin": 0.05, "all methods": {"on_each_member's_sign": {"agree": 3, "disagree": 0}, "on_each_pair's_order": {"agree": 0, "disagree": 0, "too_close_to_tell": 3}}, "PBE0-D3(BJ) against ωB97M-V": {"on_each_member's_sign": {"agree": 3, "disagree": 0}, "on_each_pair's_order": {"agree": 0, "disagree": 0, "too_close_to_tell": 3}, "mean_difference": -0.0667, "mean_absolute_difference_as_percent_of_the_mean_size": 1.8, "mean_absolute_difference_in_changes_between_members_as_percent_of_their_mean_size": null}, "r²SCAN-D4 against ωB97M-V": {"on_each_member's_sign": {"agree": 3, "disagree": 0}, "on_each_pair's_order": {"agree": 0, "disagree": 0, "too_close_to_tell": 3}, "mean_difference": 0.0, "mean_absolute_difference_as_percent_of_the_mean_size": 0.4, "mean_absolute_difference_in_changes_between_members_as_percent_of_their_mean_size": null}, "B2GP-PLYP-D3(BJ) against ωB97M-V": {"on_each_member's_sign": {"agree": 3, "disagree": 0}, "on_each_pair's_order": {"agree": 0, "disagree": 0, "too_close_to_tell": 3}, "mean_difference": -0.0367, "mean_absolute_difference_as_percent_of_the_mean_size": 1.0, "mean_absolute_difference_in_changes_between_members_as_percent_of_their_mean_size": null}, "CCSD(T) against ωB97M-V": {"on_each_member's_sign": {"agree": 3, "disagree": 0}, "on_each_pair's_order": {"agree": 0, "disagree": 0, "too_close_to_tell": 3}, "mean_difference": 0.0133, "mean_absolute_difference_as_percent_of_the_mean_size": 0.4, "mean_absolute_difference_in_changes_between_members_as_percent_of_their_mean_size": null}}}, {"quantity": "the threshold at 0 K of dissociative ionisation, in eV", "methods_and_checks": ["A threshold is the least energy that an electron has to bring for the parts at rest, with no barrier or resonance calculated, and a negative one means that the step gives out energy. Single points in PySCF, in a triple-zeta basis with diffuse functions (quadruple zeta for CCSD(T)), on ωB97X-D3(BJ) structures, with a shared spin–orbit shift and, unless the value is vertical, zero-point energy. A member may never have been made. Each ion has the lowest form that any start reached. Other isomers weren't searched for, and may lie lower. The check that follows covers only the members that are marked as within it. On 16 measured thresholds of dissociative ionisation (of halomethanes, three hydrides and three carbonyls), ωB97M-V is off by a mean of 0.25 eV (2.1%), which passes the limit of 3% that was set beforehand, as do its trends."], "members": [{"member": "e⁻ + ZrF2(OH) → ZrF(OH)⁺ + F + 2 e⁻", "ωB97M-V": 13.55, "PBE0-D3(BJ)": 13.46, "r²SCAN-D4": 13.57, "B2GP-PLYP-D3(BJ)": 13.62, "CCSD(T)": 13.68}, {"member": "e⁻ + ZrF(OH)2 → Zr(OH)2⁺ + F + 2 e⁻", "ωB97M-V": 13.05, "PBE0-D3(BJ)": 12.93, "r²SCAN-D4": 13.05, "B2GP-PLYP-D3(BJ)": 13.09, "CCSD(T)": 13.16}], "agreement": {"margin": 0.05, "all methods": {"on_each_member's_sign": {"agree": 2, "disagree": 0}, "on_each_pair's_order": {"agree": 1, "disagree": 0}}, "PBE0-D3(BJ) against ωB97M-V": {"on_each_member's_sign": {"agree": 2, "disagree": 0}, "on_each_pair's_order": {"agree": 1, "disagree": 0}, "mean_difference": -0.105, "mean_absolute_difference_as_percent_of_the_mean_size": 0.8, "mean_absolute_difference_in_changes_between_members_as_percent_of_their_mean_size": 6.0}, "r²SCAN-D4 against ωB97M-V": {"on_each_member's_sign": {"agree": 2, "disagree": 0}, "on_each_pair's_order": {"agree": 1, "disagree": 0}, "mean_difference": 0.01, "mean_absolute_difference_as_percent_of_the_mean_size": 0.1, "mean_absolute_difference_in_changes_between_members_as_percent_of_their_mean_size": 4.0}, "B2GP-PLYP-D3(BJ) against ωB97M-V": {"on_each_member's_sign": {"agree": 2, "disagree": 0}, "on_each_pair's_order": {"agree": 1, "disagree": 0}, "mean_difference": 0.055, "mean_absolute_difference_as_percent_of_the_mean_size": 0.4, "mean_absolute_difference_in_changes_between_members_as_percent_of_their_mean_size": 6.0}, "CCSD(T) against ωB97M-V": {"on_each_member's_sign": {"agree": 2, "disagree": 0}, "on_each_pair's_order": {"agree": 1, "disagree": 0}, "mean_difference": 0.12, "mean_absolute_difference_as_percent_of_the_mean_size": 0.9, "mean_absolute_difference_in_changes_between_members_as_percent_of_their_mean_size": 4.0}}}, {"quantity": "the threshold at 0 K of dissociative attachment, with the electron on what remains, in eV", "methods_and_checks": ["A threshold is the least energy that an electron has to bring for the parts at rest, with no barrier or resonance calculated, and a negative one means that the step gives out energy. Single points in PySCF, in a triple-zeta basis with diffuse functions (quadruple zeta for CCSD(T)), on ωB97X-D3(BJ) structures, with a shared spin–orbit shift and, unless the value is vertical, zero-point energy. A member may never have been made. Each ion has the lowest form that any start reached. Other isomers weren't searched for, and may lie lower. Thresholds of attachment aren't checked against measurements."], "members": [{"member": "e⁻ + ZrF2(OH) → ZrF(OH)⁻ + F", "ωB97M-V": 6.1, "PBE0-D3(BJ)": 6.12, "r²SCAN-D4": 6.27, "B2GP-PLYP-D3(BJ)": 6.13, "CCSD(T)": 6.04}, {"member": "e⁻ + ZrF(OH)2 → Zr(OH)2⁻ + F", "ωB97M-V": 6.35, "PBE0-D3(BJ)": 6.37, "r²SCAN-D4": 6.53, "B2GP-PLYP-D3(BJ)": 6.39, "CCSD(T)": 6.28}], "agreement": {"margin": 0.05, "all methods": {"on_each_member's_sign": {"agree": 2, "disagree": 0}, "on_each_pair's_order": {"agree": 1, "disagree": 0}}, "PBE0-D3(BJ) against ωB97M-V": {"on_each_member's_sign": {"agree": 2, "disagree": 0}, "on_each_pair's_order": {"agree": 1, "disagree": 0}, "mean_difference": 0.02, "mean_absolute_difference_as_percent_of_the_mean_size": 0.3, "mean_absolute_difference_in_changes_between_members_as_percent_of_their_mean_size": 0.0}, "r²SCAN-D4 against ωB97M-V": {"on_each_member's_sign": {"agree": 2, "disagree": 0}, "on_each_pair's_order": {"agree": 1, "disagree": 0}, "mean_difference": 0.175, "mean_absolute_difference_as_percent_of_the_mean_size": 2.8, "mean_absolute_difference_in_changes_between_members_as_percent_of_their_mean_size": 4.0}, "B2GP-PLYP-D3(BJ) against ωB97M-V": {"on_each_member's_sign": {"agree": 2, "disagree": 0}, "on_each_pair's_order": {"agree": 1, "disagree": 0}, "mean_difference": 0.035, "mean_absolute_difference_as_percent_of_the_mean_size": 0.6, "mean_absolute_difference_in_changes_between_members_as_percent_of_their_mean_size": 4.0}, "CCSD(T) against ωB97M-V": {"on_each_member's_sign": {"agree": 2, "disagree": 0}, "on_each_pair's_order": {"agree": 1, "disagree": 0}, "mean_difference": -0.065, "mean_absolute_difference_as_percent_of_the_mean_size": 1.0, "mean_absolute_difference_in_changes_between_members_as_percent_of_their_mean_size": 4.0}}}]}